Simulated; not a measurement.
{"step": "Al(iPr-amd)Cl* → Al(iPr-amd)* + Cl*", "abbreviations": {"iPr-amd": "N,N'-diisopropylacetamidinate, C8H17N2"}, "face": "θ-CuAl₂(001)", "about": "Part of a network of reactions for the thermal atomic layer deposition of CuAl2 on itself. The slab was cut from the crystal at rev-vdW-DF2's lattice (a = 6.044, c = 4.870 Å), and is 7.1 Å thick, with its lowest 55% of atoms held and Al outermost. In rev-vdW-DF2 it had the lowest surface energy of 29 endings of 9 low-index faces that aren't polar, each in its smallest cell, at chemical potentials midway between those of the film's equilibria with its two neighbouring solids. In rev-vdW-DF2's tests of this slab with Cl, CO and an adatom, a finer k-mesh than the energies' moved an energy of adsorption by up to 0.07 eV (5.8%), a wider cell (where the site was the same) by 0.02 eV (1.8%), and more held layers by 0.10 eV (8.0%), where the percentages are of those energies' mean size. The film is taken to be this form of the crystal, though it may grow in another, or be amorphous.", "method": "Plane-wave PAW DFT in our DFT code. rev-vdW-DF2 made the structures and vibrations, from starts that learned potentials proposed, and r²SCAN+rVV10, optB88-vdW and RPBE are single points on those structures. optB88-vdW is close kin to rev-vdW-DF2, so their agreement shows little, and RPBE has no dispersion, so it binds large fragments too weakly. A star marks what is adsorbed. Each fragment is alone in its cell on a clean face, where a film that grows is crowded and rough. Energies are electronic, with no zero-point energy unless they say so. The slab is Al80Cu30, with its lowest 60 atoms held, in a cell of 1.83 nm² by 27.5 Å, with a dipole correction. Its k-mesh is 2×2 shifted for structures and 3×3 for energies, which are extrapolated from a Gaussian smearing of 0.2 eV. Each energy had a search for lower electronic states. rev-vdW-DF2's also tested for a magnet, and the other methods have spin only where it found one. Wavenumbers are with the slab held still, so by the reduced mass the stretch of a bond to one of its atoms is too low, by up to about half where that atom is much the lighter. Reactants and products are each at their lowest found, and apart, from runs that aren't among those timed here. Atoms count as bonded within 1.22 times the sum of their covalent radii plus 0.1 Å, and hollows of different stacking aren't told apart.", "search": "The learned potential PET-MAD began 18 scans and 40 guesses with the bonds half made, and refined the lowest, which it also tried at 24 other places. Another learned potential climbed from 32 copies of the lowest tops. DFT tried 4 of the lowest paths, and a lower one may exist. Moves between sites and conformers are taken to be faster than the step. One calculator jumped between all these structures, which is the likely cause of any warning on its trajectory's energy.", "known_errors": ["Against 15 barriers of small molecules on Ru, Rh, Ir and NiAl, derived from measurements (three are those of functionals that match molecular beams, one of them RPBE), the mean absolute error was 0.41 eV (46% of the mean size) in rev-vdW-DF2, 0.50 (55%) in r²SCAN+rVV10, 0.35 (39%) in optB88-vdW and 0.16 (18%) in RPBE. On average rev-vdW-DF2 put the 7 from the gas 0.56 eV (77%) too low, the 5 splittings on the surface 0.29 eV (31%) too low and the 3 recombinations 0.28 eV (22%) too high. In rev-vdW-DF2, 29 differences between them of over 0.2 eV (0.87 on average) were 58% off, and 86% had the right sign. So rev-vdW-DF2 missed our pass mark (0.2 eV and 25%, with differences under 50% off and 85% right in sign). RPBE met it. Trends between faces are barely tested. No measured case had a halogen, a precursor or a large ligand, or was on Mo or a silicide.", "In all 26 whole reactions that were checked against tabulated enthalpies (of metal halides, carbonyls and RuO₄), all four methods put the way from the gaseous precursor to the film too far uphill, by a mean 1.6 to 1.9 eV a molecule (47% to 57% of the mean size). Their spread doesn't show this error, and how it's shared among the steps is unknown.", "A random 162 steps were searched again on PET-MAD alone, about three times as hard and from another seed. In rev-vdW-DF2 its top was over 0.1 eV lower (about 14% of a typical barrier) in 24, and that much higher in 11. Only 10 of the lower ones were converged saddles that lead to the products, and those were at most 0.5 eV lower.", "As a test of the program alone, VASP made r²SCAN+rVV10 single points on the same structures for 1099 steps of smaller fragments without spin. Its barriers differed from our DFT code's by a mean 0.004 eV (0.6% of their mean size), and by at most 0.03."], "outcome": "The top is a saddle that was converged on DFT's forces, with a negative curvature along its mode. DFT relaxations from its two sides gave the structures before and after it. Those could stop at 0.05 eV/Å, so either may be a shelf and no true minimum.", "top_above_the_reactants_eV": {"rev-vdW-DF2": 0.5, "r²SCAN+rVV10": 0.54, "optB88-vdW": 0.56, "RPBE": -0.36, "range": "0.92 eV, 188% of their mean size (0.06 eV without RPBE)"}, "reaction_energy_eV": {"rev-vdW-DF2": 0.38, "r²SCAN+rVV10": 0.28, "optB88-vdW": 0.49, "RPBE": 0.34, "range": "0.21 eV, 56% of their mean size (0.21 eV without RPBE)", "signs": "agree"}, "rates": {"about": "By transition-state theory, at kT/h over the highest in free energy of the top and the two sides, with no tunnelling, diffusion or count of equivalent paths. Where two fragments meet, a constant is per site, and is to be multiplied by both coverages. The adsorbate's atoms vibrate harmonically on a rigid slab, with imaginary modes and those under 50 cm⁻¹ raised to that, which understates the entropy of what is loosely bound.", "°C": [200, 300, 400], "forward": {"rev-vdW-DF2_zero_point_change_to_the_top_eV": 0.01, "rev-vdW-DF2_prefactor_over_the_top_at_300_°C_per_s": "2.3e+15", "log10_rate_constant_per_s": {"rev-vdW-DF2": [9.6, 10.4, 10.9], "r²SCAN+rVV10": [9.4, 10.6, 11.3], "optB88-vdW": [8.5, 9.5, 10.1], "RPBE": [10.0, 10.7, 11.2], "range": [1.5, 1.2, 1.2], "range_without_RPBE": [1.1, 1.1, 1.2]}}, "backward": {"rev-vdW-DF2_zero_point_change_to_the_top_eV": 0.03, "rev-vdW-DF2_prefactor_over_the_top_at_300_°C_per_s": "7.9e+14", "log10_rate_constant_per_s": {"rev-vdW-DF2": [13.0, 13.1, 13.1], "r²SCAN+rVV10": [11.7, 12.3, 12.7], "optB88-vdW": [13.0, 13.1, 13.1], "RPBE": [13.0, 13.1, 13.1], "range": [1.3, 0.8, 0.4], "range_without_RPBE": [1.3, 0.8, 0.4]}}}, "in_rev-vdW-DF2": {"apart": {"Al(iPr-amd)Cl*": "Al to 2 Al; C to 1 Al; N to 1 Al (×2)", "Al(iPr-amd)*": "Al to 4 Al and 1 Cu; C to 1 Al; N to 1 Al (×2)", "Cl*": "Cl to 1 Al"}, "along_the_path": {"before": {"eV_against_the_top_on_the_structures_mesh": -0.23, "parting_Al1–Cl29_Å": 2.27, "bonded": "Al to 2 Al; Cl to 1 Al"}, "top": {"eV_against_the_top_on_the_structures_mesh": 0.0, "parting_Al1–Cl29_Å": 2.83, "bonded": "Al to 3 Al; Cl to 1 Al"}, "after": {"eV_against_the_top_on_the_structures_mesh": -0.11, "parting_Al1–Cl29_Å": 3.82, "bonded": "Al to 3 Al; Cl to 1 Al"}}, "at_the_top": {"bonds_to_the_slab_Å": {"Al1–Al(s)": [2.7, 2.72, 2.74], "Cl29–Al(s)": [2.29]}, "own_bonds_Å": {"Al1–C6": 2.35, "C2–C6": 1.5, "Al1–N7": 1.93, "C6–N7": 1.34, "N7–C8": 1.45, "C8–C10": 1.53, "C8–C14": 1.53, "Al1–N18": 1.92, "C6–N18": 1.34, "N18–C19": 1.46, "C19–C21": 1.53, "C19–C25": 1.53, "Al1–Cl29": 2.83}, "bader_charge_e": -0.45, "bader_charges_e": {"Al1": 1.28, "C2": 0.02, "C6": 0.98, "N7": -1.37, "C8": 0.4, "C10": 0.02, "C14": 0.02, "N18": -1.36, "C19": 0.39, "C21": 0.02, "C25": 0.02, "Cl29": -0.85}, "work_function_eV": {"clean": 4.06, "with_it": 3.48}, "largest_move_of_a_slab_atom_Å": 0.41, "wavenumbers_cm-1": "69i 31 33 41 47 58 60 72 73 85 91 117 129 164 175 209 233 236 238 242 263 276 283 374 404 414 432 458 494 536 564 668 788 820 862 899 900 912 920 922 1005 1009 1074 1105 1116 1125 1149 1156 1243 1292 1312 1328 1340 1344 1346 1347 1365 1366 1411 1424 1426 1428 1433 1440 1442 1445 1449 1454 1468 1492 2863 2912 2922 2929 2936 2940 2956 2987 2995 3001 3005 3007 3008 3008 3013 3016 3088", "structure_Å": "Al1 0.00 0.00 2.14; C2 0.36 -0.66 5.92; H3 1.42 -0.53 6.20; H4 0.04 -1.66 6.20; H5 -0.22 0.08 6.49; C6 0.19 -0.42 4.44; N7 0.46 0.75 3.85; C8 1.04 1.93 4.47; H9 1.07 1.78 5.57; C10 2.47 2.14 3.97; H11 3.11 1.27 4.20; H12 2.47 2.28 2.88; H13 2.92 3.04 4.43; C14 0.16 3.15 4.18; H15 -0.87 2.99 4.55; H16 0.10 3.32 3.09; H17 0.57 4.05 4.65; N18 -0.24 -1.30 3.53; C19 -0.73 -2.66 3.70; H20 -1.00 -2.98 2.67; C21 0.35 -3.64 4.18; H22 0.65 -3.46 5.22; H23 -0.03 -4.68 4.11; H24 1.24 -3.56 3.54; C25 -2.03 -2.74 4.51; H26 -2.45 -3.75 4.46; H27 -2.77 -2.04 4.10; H28 -1.87 -2.49 5.57; Cl29 -2.66 0.91 2.52; Al(s) -1.16 -1.08 -0.08; Al(s) 1.95 -0.59 0.31; Al(s) -0.22 1.62 -0.01; Al(s) -3.33 1.13 0.35"}}, "notes": ["Whatever has over nine atoms other than H is in a wider cell than the rest. Each energy is taken against its own cell's clean slab.", "In RPBE the top lies below the reactants or the products, so the barrier is only the rise to the higher of those."], "run_times": ["a search for a fragment's poses with the learned potential PET-MAD (139 atoms): 1,082 s on 16 vCPUs (Intel Xeon).", "a search for a step's saddles with the learned potential PET-MAD (139 atoms): 2,094 s on 16 vCPUs (AMD EPYC).", "rev-vdW-DF2 search for a saddle and its ends in our DFT code, with the learned potential PET-MAD choosing the steps, 2 runs (139 atoms): 718 to 1,664 s each on 16 vCPUs (AMD EPYC).", "rev-vdW-DF2 relaxation of a slab in our DFT code (110 atoms): 31 s on 16 vCPUs (AMD EPYC).", "rev-vdW-DF2 single point on a slab in our DFT code, with a search for lower electronic states, 3 runs (110 to 139 atoms): 26 to 484 s each on 16 vCPUs (AMD EPYC).", "r²SCAN+rVV10 single point on a slab in our DFT code, with a search for lower electronic states, 2 runs (110 to 139 atoms): 165 to 349 s each on 16 vCPUs (AMD EPYC, Intel Xeon).", "optB88-vdW single point on a slab in our DFT code, with a search for lower electronic states, 2 runs (110 to 139 atoms): 61 to 114 s each on 16 vCPUs (AMD EPYC, Intel Xeon).", "RPBE single point on a slab in our DFT code, with a search for lower electronic states, 2 runs (110 to 139 atoms): 47 to 247 s each on 16 vCPUs (AMD EPYC, Intel Xeon).", "searches for saddles and their ends with a learned potential, and not DFT (139 atoms): 21 s on one shared H100.", "rev-vdW-DF2 force constants of an adsorbate by finite differences in our DFT code, 5 runs (139 atoms): 678 to 2,859 s each on 16 vCPUs (AMD EPYC, Intel Xeon)."]}